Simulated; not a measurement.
{"property": "hyperfine couplings of a paramagnetic defect, as ESR and ENDOR would see them", "host": "wurtzite GaN", "formula": "GaN", "defect": "F on a site of N next to a vacancy of Ga", "symbol": "F_N–v_Ga", "charge": 1, "spin_S": "1", "method": "Every coupling is calculated by DFT, and not measured, in the plane-wave PAW program VASP 6.6.1 (a patched build), with the tensors as in Szász, Hornos, Marsman and Gali (Phys. Rev. B 88, 075202). Each is under its method's name: the screened hybrid HSE06; DD-PBE0, an unscreened hybrid with a share of 1/ε∞ = 0.184 of exact exchange (with ε∞ from r²SCAN in our DFT code); the meta-GGA r²SCAN; or the GGA PBEsol. With less exact exchange a trapped carrier tends to spread further. The cell has 156 sites, on r²SCAN's lattice from our DFT code, with the Γ point alone, a cutoff of 405 eV and the PAW files F, Ga_d_GW and N. The starting structure and the spin came from an earlier search over sites, shapes and spins, in r²SCAN and HSE06 in our DFT code. HSE06 relaxed it at that spin, aiming at forces under 0.05 eV/Å. Each method was then made self-consistent at that one structure and spin, from HSE06's orbitals. To show the one k-point's error, which is probably smaller in the hybrids, PBEsol was also run on a 2×2×2 Monkhorst–Pack mesh. The contact term includes VASP's perturbative term for the core's polarisation at F and N, which VASP finds with a GGA's potential in every method. It leaves out the frozen core's polarisation at Ga. No zero-field splitting is given, since this method can't give one for spins on heavier atoms or on separate anions. The calculation is scalar-relativistic, with no spin–orbit coupling, and so has no g shift and no orbital term. It has no vibrations either. Nuclear spins, moments and abundances are from EasySpin's table, after Stone (IAEA INDC(NDS)-0658 and 0650).", "lab_check": "For nuclei other than transition-metal guests' own, the method passed its check against 73 measured couplings of 45 centres: HSE06's median error in a coupling's size was 7%, with 65 within 30%. DD-PBE0's was 7%, r²SCAN's 10% and PBEsol's 19%. HSE06's median error in 16 measured quadrupole couplings' sizes was 8%, and 58 of 71 centres had the point group of their source's model. Signs weren't checked, and many of the measured values were read from abstracts or from others' tables. Another 8 measured centres have no finished calculation.", "known_error": "In tests in HSE06 on a few centres, the largest coupling of the atom with the most spin changed by up to 7% in a cell twice as large (5 centres, in SiC, AlN, Si₃N₄ and HfO₂), by up to 3% with a higher cutoff and finer grids (9 centres), and by under 1% when relaxed further (10). In the first two of those tests, weaker couplings changed by up to 11% and 6%. All of those were at the Γ point. For five more centres in smaller cells of InGaZnO₄, In₂O₃ and ZnO, three of them at a mean-value point, the higher cutoff and finer grids changed none by over 4%. In narrower gaps the spin reaches further, and the errors are larger: for Se⁺ in Si, in PBEsol, 512 sites on a mesh changed the nearest Si's coupling by about 20%, and a weaker one by over a factor of two. Each PAW file was tested on a few small radicals or free ions, against all-electron X2C in PySCF in the same functional, with the coupling's operator by our own code. Each isotope below has VASP's error in a for the worst test with s-like spin, and for the worst with pure p or d spin, whose a comes from polarisation alone, where there was such a test. Those errors are percentages of the all-electron HSE06 value, and a positive one lies on the side away from zero. With p or d spin, much of r²SCAN's and PBEsol's difference from HSE06 in a is this error in the core's treatment, so b and the atoms' spins compare the functionals more fairly. The field gradients weren't tested in that way. Quadrupole couplings of B, Zn, Ga, Ge and In may be somewhat off. Searching 61 defects again, with three times the random moves, found a lower state at 7 of their 183 stable charges (4%).", "definitions": "Couplings are for H = S·A·I, with the state's whole spin S, and include the sign of the isotope's magnetic moment. The isotropic part a is the contact term. The axial part b is half of the dipolar principal value of largest size, so an axial tensor has a + 2b along its axis and a − b across it. At g = 2, 28.0 MHz splits a line by 1 mT. Vzz is the electric field gradient's principal value of largest size, and η is |Vxx − Vyy|/|Vzz|. In the methods other than HSE06, b and Vzz are from the principal values whose axes lie nearest to HSE06's. An atom's spin is the net spin, in electrons, of all the space that is nearer to it than to any other atom, so a vacancy's is shared among its neighbours. The parts by angular momentum are those within its PAW sphere, which misses much of a diffuse orbital and can take in some of a neighbour's. Places are in Å from the defect's middle. They and the axes are in the Cartesian frame of the primitive cell below. A small v is a vacancy.", "notes": ["Another state, with Sz = 0, was relaxed too, and in HSE06 lies 0.02 eV above this one, which is too close to tell which is the ground state. That one has opposed spins, and so is a mixture of spin states, whose own energies usually lie further apart."], "structure_in_HSE06": {"in_words": "One F lies on a 4-fold site of N, with 3 Ga at 2.08 to 2.11 Å. A 4-fold site of Ga is empty, 2.20 Å from the F.", "atoms_as_element_x_y_z_spin": ["F -0.90 -0.52 -0.37 0.00", "N 0.91 0.52 2.37 0.13", "Ga -0.70 -2.43 0.43 0.00", "Ga -2.46 0.61 0.44 0.00", "Ga -0.70 -0.41 -2.46 0.00", "N 0.90 2.59 -0.35 0.83", "N 2.70 -0.51 -0.35 0.83"]}, "spin_on_all_atoms_by_element": {"HSE06": {"F": 0.0, "Ga": -0.03, "N": 2.02}, "DD-PBE0": {"F": 0.0, "Ga": -0.02, "N": 2.02}, "r²SCAN": {"F": 0.0, "Ga": -0.03, "N": 2.03}, "PBEsol": {"F": 0.0, "Ga": 0.01, "N": 1.99}, "PBEsol on the mesh": {"F": 0.0, "Ga": 0.02, "N": 1.98}}, "isotopes": {"¹⁹F": {"I": "1/2", "γ/2π_MHz/T": 40.078, "natural_abundance_percent": 100.0, "tests_on_radicals": {"with s-like spin": {"all_electron_a_in_HSE06_MHz": 999, "VASP's_error_percent": {"HSE06": -1, "r²SCAN": 7, "PBEsol": 0}}, "with pure p spin": {"all_electron_a_in_HSE06_MHz": 153, "VASP's_error_percent": {"HSE06": 32, "r²SCAN": 205, "PBEsol": 59}}, "VASP's_error_in_b_in_HSE06_percent": 1}}, "¹⁴N": {"I": "1", "γ/2π_MHz/T": 3.078, "Q_barn": 0.02044, "natural_abundance_percent": 99.632, "tests_on_radicals": {"with s-like spin": {"all_electron_a_in_HSE06_MHz": 127, "VASP's_error_percent": {"HSE06": 2, "r²SCAN": 13, "PBEsol": 5}}, "with pure p spin": {"all_electron_a_in_HSE06_MHz": 26.2, "VASP's_error_percent": {"HSE06": 6, "r²SCAN": 67, "PBEsol": 22}}, "VASP's_error_in_b_in_HSE06_percent": 3}}, "⁶⁹Ga": {"I": "3/2", "γ/2π_MHz/T": 10.248, "Q_barn": 0.171, "natural_abundance_percent": 60.108, "tests_on_radicals": {"with s-like spin": {"all_electron_a_in_HSE06_MHz": 1783, "VASP's_error_percent": {"HSE06": -1, "r²SCAN": -3, "PBEsol": 0}}, "with pure p spin": {"all_electron_a_in_HSE06_MHz": -310, "VASP's_error_percent": {"HSE06": 22, "r²SCAN": 31, "PBEsol": 5}}, "VASP's_error_in_b_in_HSE06_percent": -2}}}, "about_the_shells": "No symmetry was imposed on the runs. The approximate point group has those of the crystal's operations that keep the nearby atoms within 0.07 Å (0.2 Å in a flexible network, if its bonds match), and the main spins and their couplings within 15%, in HSE06 or on a mesh if one was run. Spins and tensors are averaged over it, since the supercell and its k-point often have less symmetry than the defect. Where they split like nuclei by more than that, the group found is too low. A shell is the nuclei of one element that lie about as far from the defect's middle and whose principal values match within about 5% of the largest, by symmetry or by chance. Its values are their mean, and its place, neighbours and axis are those of one of them. Only the defect's own atoms, those with the most spin and the most strongly coupled are given, and none that lies nearly as close to the defect's image in the next cell. The values are for one frozen structure, whose spin can be gathered on fewer atoms than ESR finds. A real centre that hops or tunnels between like distortions shows their average, and one on another of the host's sites may differ.", "approximate_point_group": "Cs", "shells": [{"nucleus": "¹⁹F", "count": 1, "role": "the defect's own", "place_Å": "-0.90 -0.52 -0.37", "from_the_nearest_atom_with_the_most_spin_Å": 3.6, "neighbours": "3 Ga at 2.08 to 2.11 Å", "spin_on_each_atom": {"HSE06": 0.0, "DD-PBE0": 0.0, "r²SCAN": 0.0, "PBEsol": 0.001, "PBEsol on the mesh": 0.0}, "spin_in_its_sphere_in_HSE06": {"p": 0.001}, "isotropic_a_MHz": {"HSE06": -5.55, "DD-PBE0": -6.57, "r²SCAN": -6.81, "PBEsol": -4.85, "PBEsol on the mesh": -6.32}, "core's_part_of_a_in_HSE06_MHz": -0.53, "axial_b_MHz": {"HSE06": 1.11, "DD-PBE0": 0.95, "r²SCAN": 0.82, "PBEsol": 0.46, "PBEsol on the mesh": 0.6}, "principal_values_in_HSE06_MHz": [-7.59, -5.72, -3.34]}, {"nucleus": "¹⁴N", "count": 2, "role": "the one with the most spin in HSE06", "place_Å": "2.70 -0.51 -0.35", "neighbours": "3 Ga at 1.92 to 1.93 Å", "spin_on_each_atom": {"HSE06": 0.834, "DD-PBE0": 0.797, "r²SCAN": 0.772, "PBEsol": 0.642, "PBEsol on the mesh": 0.651}, "spin_in_its_sphere_in_HSE06": {"s": 0.023, "p": 0.53}, "isotropic_a_MHz": {"HSE06": 18.1, "DD-PBE0": 16.4, "r²SCAN": 29.0, "PBEsol": 11.8, "PBEsol on the mesh": 11.9}, "core's_part_of_a_in_HSE06_MHz": -19.3, "axial_b_MHz": {"HSE06": 18.9, "DD-PBE0": 18.2, "r²SCAN": 17.8, "PBEsol": 14.4, "PBEsol on the mesh": 14.6}, "principal_values_in_HSE06_MHz": [55.9, -0.84, -0.69], "axis_of_b_in_HSE06": "0.81 -0.47 -0.34", "quadrupole_coupling_eQVzz/h_MHz": {"HSE06": 4.15, "DD-PBE0": 3.87, "r²SCAN": 3.62, "PBEsol": 2.48, "PBEsol on the mesh": 2.56}, "η_in_HSE06": 0.05}, {"nucleus": "⁶⁹Ga", "count": 2, "place_Å": "-0.72 3.29 0.41", "from_the_nearest_atom_with_the_most_spin_Å": 1.92, "neighbours": "4 N at 1.92 to 1.95 Å", "spin_on_each_atom": {"HSE06": -0.005, "DD-PBE0": -0.004, "r²SCAN": -0.006, "PBEsol": -0.001, "PBEsol on the mesh": -0.001}, "spin_in_its_sphere_in_HSE06": {"s": -0.006, "p": -0.011, "d": 0.009}, "isotropic_a_MHz": {"HSE06": -52.2, "DD-PBE0": -49.6, "r²SCAN": -52.7, "PBEsol": -42.1, "PBEsol on the mesh": -40.9}, "axial_b_MHz": {"HSE06": -0.45, "DD-PBE0": -0.55, "r²SCAN": -0.4, "PBEsol": -0.94, "PBEsol on the mesh": -0.89}, "principal_values_in_HSE06_MHz": [-53.1, -52.2, -51.4], "quadrupole_coupling_eQVzz/h_MHz": {"HSE06": -9.42, "DD-PBE0": -9.4, "r²SCAN": -9.28, "PBEsol": -9.85, "PBEsol on the mesh": -9.76}, "η_in_HSE06": 0.78}, {"nucleus": "⁶⁹Ga", "count": 2, "place_Å": "2.50 -0.40 -2.27", "from_the_nearest_atom_with_the_most_spin_Å": 1.93, "neighbours": "4 N at 1.93 to 1.94 Å", "spin_on_each_atom": {"HSE06": -0.001, "DD-PBE0": 0.0, "r²SCAN": -0.002, "PBEsol": 0.003, "PBEsol on the mesh": 0.002}, "spin_in_its_sphere_in_HSE06": {"s": -0.005, "p": -0.009, "d": 0.01}, "isotropic_a_MHz": {"HSE06": -48.8, "DD-PBE0": -46.4, "r²SCAN": -50.0, "PBEsol": -39.4, "PBEsol on the mesh": -39.5}, "axial_b_MHz": {"HSE06": 2.07, "DD-PBE0": 2.04, "r²SCAN": 1.92, "PBEsol": 1.96, "PBEsol on the mesh": 1.94}, "principal_values_in_HSE06_MHz": [-51.6, -50.1, -44.7], "axis_of_b_in_HSE06": "0.65 -0.39 0.66", "quadrupole_coupling_eQVzz/h_MHz": {"HSE06": 6.91, "DD-PBE0": 6.53, "r²SCAN": 6.03, "PBEsol": 5.4, "PBEsol on the mesh": 5.48}, "η_in_HSE06": 0.57}, {"nucleus": "⁶⁹Ga", "count": 2, "place_Å": "4.12 0.55 0.40", "from_the_nearest_atom_with_the_most_spin_Å": 1.93, "neighbours": "4 N at 1.93 to 1.95 Å", "spin_on_each_atom": {"HSE06": -0.006, "DD-PBE0": -0.005, "r²SCAN": -0.007, "PBEsol": -0.003, "PBEsol on the mesh": -0.002}, "spin_in_its_sphere_in_HSE06": {"s": -0.006, "p": -0.011, "d": 0.009}, "isotropic_a_MHz": {"HSE06": -50.8, "DD-PBE0": -48.3, "r²SCAN": -51.2, "PBEsol": -41.5, "PBEsol on the mesh": -40.2}, "axial_b_MHz": {"HSE06": 0.38, "DD-PBE0": 0.39, "r²SCAN": 0.56, "PBEsol": 0.89, "PBEsol on the mesh": 0.8}, "principal_values_in_HSE06_MHz": [-51.4, -50.9, -50.0], "axis_of_b_in_HSE06": "-0.57 0.70 0.42", "quadrupole_coupling_eQVzz/h_MHz": {"HSE06": 11.5, "DD-PBE0": 11.3, "r²SCAN": 11.0, "PBEsol": 10.8, "PBEsol on the mesh": 10.6}, "η_in_HSE06": 0.14}, {"nucleus": "¹⁴N", "count": 1, "place_Å": "0.91 0.52 2.37", "from_the_nearest_atom_with_the_most_spin_Å": 3.41, "neighbours": "3 Ga at 1.87 to 1.88 Å", "spin_on_each_atom": {"HSE06": 0.133, "DD-PBE0": 0.175, "r²SCAN": 0.21, "PBEsol": 0.294, "PBEsol on the mesh": 0.295}, "spin_in_its_sphere_in_HSE06": {"s": 0.008, "p": 0.095}, "isotropic_a_MHz": {"HSE06": 9.72, "DD-PBE0": 10.9, "r²SCAN": 14.5, "PBEsol": 12.8, "PBEsol on the mesh": 13.2}, "core's_part_of_a_in_HSE06_MHz": -3.38, "axial_b_MHz": {"HSE06": 3.23, "DD-PBE0": 4.17, "r²SCAN": 4.94, "PBEsol": 6.52, "PBEsol on the mesh": 6.56}, "principal_values_in_HSE06_MHz": [16.2, 6.71, 6.26], "axis_of_b_in_HSE06": "-0.11 -0.06 0.99", "quadrupole_coupling_eQVzz/h_MHz": {"HSE06": -1.01, "DD-PBE0": -0.71, "r²SCAN": -0.47, "PBEsol": 0.41, "PBEsol on the mesh": 0.39}, "η_in_HSE06": 0.08}, {"nucleus": "⁶⁹Ga", "count": 1, "place_Å": "-0.64 -0.37 2.93", "from_the_nearest_atom_with_the_most_spin_Å": 4.68, "neighbours": "4 N at 1.87 to 1.98 Å", "spin_on_each_atom": {"HSE06": 0.001, "DD-PBE0": 0.001, "r²SCAN": 0.001, "PBEsol": 0.004, "PBEsol on the mesh": 0.004}, "spin_in_its_sphere_in_HSE06": {"s": -0.001, "d": 0.002}, "isotropic_a_MHz": {"HSE06": -10.4, "DD-PBE0": -12.6, "r²SCAN": -18.2, "PBEsol": -18.4, "PBEsol on the mesh": -17.2}, "axial_b_MHz": {"HSE06": 0.75, "DD-PBE0": 0.96, "r²SCAN": 1.01, "PBEsol": 1.42, "PBEsol on the mesh": 1.44}, "principal_values_in_HSE06_MHz": [-11.3, -11.1, -8.93], "axis_of_b_in_HSE06": "0.86 0.50 -0.08", "quadrupole_coupling_eQVzz/h_MHz": {"HSE06": -25.5, "DD-PBE0": -24.4, "r²SCAN": -23.3, "PBEsol": -21.5, "PBEsol on the mesh": -21.4}, "η_in_HSE06": 0.19}, {"nucleus": "⁶⁹Ga", "count": 2, "place_Å": "2.46 -0.37 2.93", "from_the_nearest_atom_with_the_most_spin_Å": 3.29, "neighbours": "4 N at 1.88 to 1.99 Å", "spin_on_each_atom": {"HSE06": -0.002, "DD-PBE0": -0.002, "r²SCAN": -0.002, "PBEsol": 0.001, "PBEsol on the mesh": 0.001}, "spin_in_its_sphere_in_HSE06": {"s": -0.001, "p": -0.001, "d": 0.001}, "isotropic_a_MHz": {"HSE06": -10.0, "DD-PBE0": -12.2, "r²SCAN": -17.2, "PBEsol": -18.7, "PBEsol on the mesh": -17.7}, "axial_b_MHz": {"HSE06": 0.26, "DD-PBE0": 0.37, "r²SCAN": 0.36, "PBEsol": 0.67, "PBEsol on the mesh": 0.68}, "principal_values_in_HSE06_MHz": [-10.5, -10.1, -9.52], "quadrupole_coupling_eQVzz/h_MHz": {"HSE06": -22.8, "DD-PBE0": -21.9, "r²SCAN": -20.9, "PBEsol": -19.2, "PBEsol on the mesh": -19.1}, "η_in_HSE06": 0.16}], "agreement_between_methods": {"about": "Each is against HSE06. The overlap is 1 − Σ|s − s′|/Σ(|s| + |s′|) over all atoms, and is 1 where their spins are the same. The counts and the mean are over the shells above that have a principal value of 5 MHz or more in HSE06, and the mean is of the changes' sizes, in the principal value whose axis lies nearest to that of HSE06's largest.", "DD-PBE0": {"overlap_of_the_atoms'_spins": 0.96, "shells_with_the_same_sign_of_a": "8 of 8", "same_strongest_shell": true, "mean_change_in_the_largest_principal_value_percent": 12}, "r²SCAN": {"overlap_of_the_atoms'_spins": 0.94, "shells_with_the_same_sign_of_a": "8 of 8", "same_strongest_shell": true, "mean_change_in_the_largest_principal_value_percent": 28}, "PBEsol": {"overlap_of_the_atoms'_spins": 0.81, "shells_with_the_same_sign_of_a": "8 of 8", "same_strongest_shell": false, "mean_change_in_the_largest_principal_value_percent": 42}}, "host_crystal": {"space_group": "P6_3mc", "primitive_cell_Å": ["3.1839 0.0000 0.0000", "-1.5920 2.7574 0.0000", "0.0000 0.0000 5.1846"], "supercell_matrix": [[3, -1, 1], [-2, -3, 2], [1, -2, -2]], "nearest_image_Å": 12.6}, "run_times": ["a rough start in PBEsol or PBEsol+U, an HSE06 relaxation, and the couplings in HSE06 and then in the three other methods, and in PBEsol on a mesh, in VASP (155 atoms): 7,086 s on 32 vCPUs (AMD EPYC).", "a rough start in PBEsol or PBEsol+U and an HSE06 relaxation of the other state, in VASP (155 atoms): 2,577 s on 32 vCPUs (Intel Xeon)."]}